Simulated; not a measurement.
{"formula": "Rb3SmDy2S6", "space_group": "C2/m", "property": "relaxed structure and formation energy", "method": {"name": "r²SCAN+rVV10", "program": "our DFT code"}, "notes": ["A learned potential took the relaxation's first steps, and DFT finished it. No distortion of lower symmetry was looked for, except any that an order of spins or orbitals brings, so the crystal may be unstable against one.", "The hull is built from a list of measured and predicted phases of these elements, in the same method. Most of those were relaxed by a learned potential and then loosely by DFT, which in a few left the potential's cell as it was.", "A label such as Rb1 counts that element's sites, in the structure's order.", "The formation energy is relative to bcc Rb, rhombohedral Sm, hcp Dy (taken without spin, though weak 5d moments would lower that metal by about 20 meV per atom in r²SCAN with 4f frozen) and orthorhombic S₈.", "Our list of phases has no other structure of this formula, so none was compared.", "Sm and Dy are calculated as trivalent, with their 4f electrons held in the core, so those moments and levels are left out. Their PAW files are pslibrary's, regenerated with an added f projector that was set by agreement with VASP.", "Holding 4f in the core leaves false steps in formation energy from one lanthanide to the next. The energy above the hull mostly cancels these steps. A frozen 4f shell overstates the lanthanides' contraction. In our r²SCAN tests against measured cells, insulators' volumes were typically 2% too large with Pr or Nd and 1 to 2% too small with Dy to Tm, against 0.5% too large with Y, La or Lu. Sm's empty 4f level may really lie below the conduction band, and narrow the gap.", "The gap in r²SCAN+rVV10 is usually too narrow, unless a real 4f level lies inside it."], "values": {"formation_energy_eV_per_atom": -2.172, "energy_above_hull_meV_per_atom": 1, "band_gap_eV": 2.57, "gap_is_direct": false, "least_direct_gap_eV": 2.93, "density_g_per_cm3": 4.69, "volume_Å3_per_atom": 27.28, "magnetic_order_without_4f_moments": "none", "dimensions_of_bonding": 3, "is_polar": false, "nearest_neighbours_Å": {"Dy–S": 2.76, "Sm–S": 2.81, "Rb–S": 3.28}, "neighbours": {"Rb1": "6 S (2 at 3.28 and 4 at 3.32 Å) [RbS₆ octahedron, angles 75 to 105°]", "Rb2": "6 S (2 at 3.28, 2 at 3.31 and 2 at 3.32 Å) [RbS₆ octahedron, angles 75 to 105°]", "Sm": "6 S at 2.81 Å [SmS₆ octahedron, angles 85 to 95°]", "Dy": "6 S at 2.76 Å [DyS₆ octahedron, angles 85 to 94°]", "S1": "2 Dy at 2.76 Å, 1 Sm at 2.81 Å and 3 Rb (1 at 3.28 and 2 at 3.31 Å)", "S2": "2 Dy at 2.76 Å, 1 Sm at 2.81 Å and 3 Rb (1 at 3.28 and 2 at 3.32 Å)"}, "lowest_mixture_of_other_formulas": [{"formula": "RbDyS2", "space_group": "R-3m", "share_of_atoms": 0.667, "formation_energy_eV_per_atom": -2.182, "structure_is_from": "the Materials Project"}, {"formula": "RbSmS2", "space_group": "R-3m", "share_of_atoms": 0.333, "formation_energy_eV_per_atom": -2.156, "structure_is_from": "the Materials Project"}], "energy_above_that_mixture_meV_per_atom": 1}, "structure": {"cell": {"a": 7.046, "b": 12.204, "c": 7.969, "beta": 107.15}, "sites": [["Rb", "2a", 0, 0, 0], ["Rb", "4g", 0, 0.3344, 0], ["Sm", "2d", 0, 0.5, 0.5], ["Dy", "4h", 0, 0.1668, 0.5], ["S", "4i", 0.2261, 0, 0.6947], ["S", "8j", 0.2345, 0.3306, 0.6951]], "relaxed_in": "r²SCAN+rVV10", "before_relaxation": {"source": "a calculated one from the Alexandria database", "space_group": "C2/m", "cell": {"a": 7.12, "b": 12.332, "c": 8.055, "beta": 107.14}, "sites": [["Rb", "2a", 0, 0, 0], ["Rb", "4g", 0, 0.3339, 0], ["Sm", "2d", 0, 0.5, 0.5], ["Dy", "4h", 0, 0.1667, 0.5], ["S", "4i", 0.2257, 0, 0.6929], ["S", "8j", 0.2337, 0.3307, 0.693]]}}, "notes_on_the_results": {"notes": ["Through its 6 S, Sm shares edges with 6 Dy. Through its 6 S, Dy shares edges with 3 Sm and 3 Dy. That count leaves out Rb.", "No moments survive from a start with parallel spins.", "The band gap is indirect, from Γ to the zone-boundary point k = (0, 1, 0). The least direct gap lies at a point near k = (0.5, 0.39, −0.5). Here k is in the reciprocal axes of the conventional cell."], "on_the_method": {"known_error": "On compounds with a large volume per atom in our tests, it missed measured formation enthalpies by 0.06 eV per atom and volumes by 1.7% on average. Its competing phases and elements may have used any of our builds. Put on one zero, their energies agreed within 0.13 meV per atom in nine of ten, but about one magnetic run in fifty ended in another state."}}, "run_times": {"relaxation_and_ground_state": ["The learned potential PET-OMat, first guess at the structure, which DFT may not use (12 atoms): 10 s on 4 vCPUs (AMD EPYC).", "Our DFT code, r²SCAN+rVV10 single point (12 atoms, 30 k-points, spin-polarised): 43 s on 4 vCPUs (Intel Xeon).", "Our DFT code, r²SCAN+rVV10 single point (12 atoms, 108 k-points): 14 s on 16 vCPUs (Intel Xeon).", "Our DFT code, r²SCAN+rVV10 relaxation (12 atoms, 30 k-points, 5 steps): 11 s on 16 vCPUs (Intel Xeon).", "Our DFT code, r²SCAN+rVV10 single point with band energies (12 atoms, 30 k-points, bands at 77 k-points): 12 s on 16 vCPUs (Intel Xeon).", "Our DFT code, r²SCAN+rVV10 single point with band energies, 2 runs (12 atoms, 30 k-points): 17 s (bands at 18 k-points) and 17 s (bands at 17 k-points) on 4 vCPUs (Intel Xeon).", "Together these used 16 vCPU-minutes."]}}